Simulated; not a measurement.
{"material": "amorphous Ge₀.₅Ti₀.₅O₁.₄₅N₀.₃₆ on Si", "family": "amorphous insulators on silicon, germanium and other cubic channels", "design": {"channel": "Si", "host": "Ti", "guest": "Ge", "share": 0.5, "nitrogen": 0.2}, "what": "one periodic stack of amorphous Ge₀.₅Ti₀.₅O₁.₄₅N₀.₃₆ and Si(001), with two interfaces", "formula": "Ti22Ge22N18O77Si88", "method": "A stack is periodic, with two abrupt interfaces on Si(001), and has no native oxide, interlayer, hydrogen or fixed charge. The insulator has just enough extra anions to take the electrons of the faces' cut bonds. The insulator was melted and quenched between the faces by the learned potential PET-MAD, with every mass set to 25 u, under restraints that keep the channel whole, its back bonds free of anions, the anions apart and the film unpolarised. Then r²SCAN relaxed it for up to about eight steps at one k-point, with the channel's inner planes held, and lined up the two sides by the potentials at their atoms. The insulator's edges are medians over 6 cells of the glass alone, which PET-MAD quenched and r²SCAN relaxed. They are from PBE0 with 1/ε∞ of exact exchange, in one snapshot of PET-MAD's zero-point and 300 K vibrations. The channel's edges are HSE06's at r²SCAN's lattice, with the valence edge raised as spin–orbit coupling raises r²SCAN's. The code is our DFT code, but for the channel's lattice and spin–orbit shift and the glass's ε∞, which are VASP's.", "check_against_measurements": {"summary": "This method failed its check, against internal photoemission from one group on 12 channels and photoemission from seven groups on silicon. Between channels, a change in the insulator's conduction edge over the channel's valence edge was 0.68 eV off (root mean square), where 0.5 was allowed and predicting no change gives 0.70. A change of insulator was 0.69 eV off for electrons, against 0.64, and 0.87 for holes, against 0.92. Without silica, both were about twice as far off as predicting no change. Against internal photoemission, the conduction edges of insulators other than silica lay 0.5 eV too low on silicon, on average, and 0.5 eV too high on germanium. Barriers for holes were 0.7 eV too high on average, and Al₂O₃'s and HfO₂'s on silicon 0.9 to 2.3 eV too high. Nine of the alloy channels weren't compared, SiGe among them. The channel's gap, which the barrier for electrons subtracts, is unchecked, as are the density, the permittivity and the bonds.", "properties": {}}, "caveats": ["The potential feels no long-range field, and it sets where the ions near the interface end up, and so the interface's dipole. Melting eight pairs again in r²SCAN moved their mean barriers by up to 0.7 eV, and the standard errors leave that out.", "A stack has a gap if r²SCAN gives it over 0.3 eV at its one k-point. The others are averaged in, and the mean is unsound if they are the majority.", "By our own rule, a cell is partly crystallised if its cations' strongest Bragg peak is over half a perfect crystal's. Glassy ones have 0.15 to 0.4 of it, and some lie between.", "The hybrid's gaps of these glasses can miss those of real films by about 2 eV either way. Silica's is 9.9 eV against a measured 8.9 (Afanas'ev and Stesmans, 2000)."], "against_photoemission": "This very pair wasn't compared. In the check's TiO₂ on Si, the barrier for holes is 1.13 eV above one group's measured value. Nitrogen moves the valence edge, and this design may miss by another amount.", "this_stack": {"electron_barrier_ev": 0.806, "hole_barrier_ev": 2.787, "r2scan_gap_at_one_k_point_ev": 0.461}, "mean_of_all_stacks": {"electron_barrier_ev": null, "hole_barrier_ev": null, "percent_with_a_gap": 30.0}, "partly_crystallised": false, "strongest_bragg_peak_of_the_cations": 0.194, "mean_atom_of_the_channel_faces": {"bonds_to_insulator_anions": 2.062, "bonds_to_insulator_cations": 0.062, "bonds_along_the_face": 0.0, "share_with_under_four_bonds": 0.0}, "largest_force_left_ev_angstrom": 0.04, "quench_ps": 15.3, "structure_from_learned_potential": {"lattice_angstrom": [[10.88, 0.0, 0.0], [0.0, 10.88, 0.0], [0.0, 0.0, 31.27]], "sites_fractional": [["Si", 0.9782, 0.9633, 0.4291], ["Si", 0.272, 0.282, 0.4377], ["Si", 0.0185, 0.5248, 0.4357], ["Si", 0.2402, 0.7214, 0.4282], ["Si", 0.5306, 0.0401, 0.4404], ["Si", 0.7615, 0.2181, 0.4342], ["Si", 0.4804, 0.4779, 0.4367], ["Si", 0.7667, 0.7636, 0.4429], ["Si", 0.1236, 0.3754, 0.3922], ["Si", 0.3772, 0.1305, 0.3949], ["Si", 0.1296, 0.867, 0.3883], ["Si", 0.3821, 0.6131, 0.3875], ["Si", 0.6359, 0.3695, 0.3959], ["Si", 0.8786, 0.1102, 0.3853], ["Si", 0.6214, 0.8757, 0.3971], ["Si", 0.8683, 0.6257, 0.3938], ["Si", 0.002, 0.2491, 0.3479], ["Si", 0.2534, 0.0044, 0.3495], ["Si", 0.9961, 0.7455, 0.3476], ["Si", 0.2467, 0.4964, 0.3466], ["Si", 0.5036, 0.2522, 0.3501], ["Si", 0.7421, 0.991, 0.3474], ["Si", 0.5035, 0.7516, 0.3493], ["Si", 0.748, 0.4989, 0.3497], ["Si", 0.125, 0.125, 0.3044], ["Si", 0.375, 0.375, 0.3044], ["Si", 0.125, 0.625, 0.3044], ["Si", 0.375, 0.875, 0.3044], ["Si", 0.625, 0.125, 0.3044], ["Si", 0.875, 0.375, 0.3044], ["Si", 0.625, 0.625, 0.3044], ["Si", 0.875, 0.875, 0.3044], ["Si", 0.0, 0.0, 0.2609], ["Si", 0.25, 0.25, 0.2609], ["Si", 0.0, 0.5, 0.2609], ["Si", 0.25, 0.75, 0.2609], ["Si", 0.5, 0.0, 0.2609], ["Si", 0.75, 0.25, 0.2609], ["Si", 0.5, 0.5, 0.2609], ["Si", 0.75, 0.75, 0.2609], ["Si", 0.125, 0.375, 0.2174], ["Si", 0.375, 0.125, 0.2174], ["Si", 0.125, 0.875, 0.2174], ["Si", 0.375, 0.625, 0.2174], ["Si", 0.625, 0.375, 0.2174], ["Si", 0.875, 0.125, 0.2174], ["Si", 0.625, 0.875, 0.2174], ["Si", 0.875, 0.625, 0.2174], ["Si", 0.0, 0.25, 0.174], ["Si", 0.25, 0.0, 0.174], ["Si", 0.0, 0.75, 0.174], ["Si", 0.25, 0.5, 0.174], ["Si", 0.5, 0.25, 0.174], ["Si", 0.75, 0.0, 0.174], ["Si", 0.5, 0.75, 0.174], ["Si", 0.75, 0.5, 0.174], ["Si", 0.125, 0.125, 0.1305], ["Si", 0.375, 0.375, 0.1305], ["Si", 0.125, 0.625, 0.1305], ["Si", 0.375, 0.875, 0.1305], ["Si", 0.625, 0.125, 0.1305], ["Si", 0.875, 0.375, 0.1305], ["Si", 0.625, 0.625, 0.1305], ["Si", 0.875, 0.875, 0.1305], ["Si", 0.004, 0.999, 0.0874], ["Si", 0.2506, 0.2541, 0.0863], ["Si", 0.9948, 0.5068, 0.0854], ["Si", 0.2518, 0.7486, 0.0834], ["Si", 0.4892, 0.0049, 0.089], ["Si", 0.7567, 0.251, 0.0873], ["Si", 0.4989, 0.4991, 0.0864], ["Si", 0.7413, 0.7656, 0.0841], ["Si", 0.1321, 0.3879, 0.044], ["Si", 0.3756, 0.1266, 0.0427], ["Si", 0.1209, 0.8762, 0.0403], ["Si", 0.3896, 0.6318, 0.0389], ["Si", 0.626, 0.3694, 0.0448], ["Si", 0.8965, 0.1385, 0.0447], ["Si", 0.6058, 0.908, 0.0377], ["Si", 0.8668, 0.6352, 0.0415], ["Si", 0.0426, 0.2375, 0.001], ["Si", 0.2355, 0.0192, 0.9992], ["Si", 0.9545, 0.7943, 0.9983], ["Si", 0.2632, 0.4979, 0.9985], ["Si", 0.5561, 0.1863, 0.0052], ["Si", 0.794, 0.0362, 0.9904], ["Si", 0.5324, 0.7486, 0.9924], ["Si", 0.7178, 0.5263, 0.0014], ["O", 0.0164, 0.8642, 0.8551], ["N", 0.1904, 0.2573, 0.4834], ["O", 0.9241, 0.3977, 0.5619], ["O", 0.7334, 0.2069, 0.5563], ["Ge", 0.9618, 0.8268, 0.6718], ["O", 0.0475, 0.0327, 0.4679], ["Ti", 0.2912, 0.3806, 0.5221], ["O", 0.7644, 0.4283, 0.9651], ["O", 0.8351, 0.2976, 0.8882], ["O", 0.1859, 0.5864, 0.9663], ["O", 0.4599, 0.3168, 0.8758], ["O", 0.6732, 0.0531, 0.6281], ["Ge", 0.7458, 0.1267, 0.8061], ["Ge", 0.5663, 0.9524, 0.5319], ["N", 0.0288, 0.145, 0.7107], ["Ti", 0.6026, 0.6695, 0.9116], ["O", 0.0763, 0.8027, 0.6354], ["Ge", 0.8997, 0.4007, 0.6188], ["O", 0.3241, 0.3905, 0.9683], ["N", 0.8501, 0.2466, 0.6378], ["O", 0.8102, 0.0906, 0.9425], ["N", 0.6412, 0.043, 0.0055], ["O", 0.2907, 0.9726, 0.9512], ["O", 0.3953, 0.4748, 0.6411], ["Ti", 0.4552, 0.3761, 0.9319], ["O", 0.3577, 0.2879, 0.7259], ["O", 0.3055, 0.7657, 0.4719], ["Ge", 0.1987, 0.1535, 0.9205], ["N", 0.6151, 0.5508, 0.6742], ["O", 0.3465, 0.5491, 0.5281], ["Ge", 0.431, 0.7972, 0.8302], ["Ti", 0.3087, 0.4384, 0.6883], ["O", 0.7604, 0.7348, 0.894], ["O", 0.3607, 0.8882, 0.6379], ["O", 0.572, 0.5522, 0.575], ["Ge", 0.4049, 0.9143, 0.9156], ["N", 0.6252, 0.2158, 0.8309], ["N", 0.498, 0.7986, 0.9407], ["O", 0.7273, 0.7078, 0.4896], ["O", 0.3297, 0.6753, 0.811], ["O", 0.4101, 0.5274, 0.7336], ["O", 0.4918, 0.529, 0.9206], ["O", 0.2033, 0.3237, 0.6657], ["O", 0.1601, 0.2405, 0.7595], ["O", 0.5382, 0.4973, 0.7989], ["Ge", 0.0809, 0.0481, 0.5763], ["Ti", 0.6359, 0.5814, 0.5194], ["O", 0.1841, 0.5455, 0.7029], ["O", 0.7601, 0.5816, 0.752], ["Ti", 0.59, 0.8965, 0.7507], ["N", 0.1398, 0.1303, 0.9786], ["O", 0.9061, 0.5899, 0.8362], ["O", 0.7159, 0.4433, 0.51], ["O", 0.9873, 0.6195, 0.7572], ["Ge", 0.9841, 0.2446, 0.7583], ["O", 0.4377, 0.8344, 0.5476], ["Ge", 0.9459, 0.1234, 0.6618], ["O", 0.9565, 0.5199, 0.9182], ["O", 0.7745, 0.5039, 0.6172], ["O", 0.8313, 0.1896, 0.7643], ["N", 0.8759, 0.2533, 0.4719], ["Ti", 0.2098, 0.1892, 0.6992], ["Ti", 0.02, 0.5324, 0.7021], ["O", 0.4721, 0.9858, 0.484], ["O", 0.8164, 0.7971, 0.8006], ["Ti", 0.3047, 0.705, 0.5266], ["Ti", 0.3078, 0.2695, 0.7819], ["Ge", 0.3436, 0.925, 0.5838], ["Ge", 0.3817, 0.537, 0.7896], ["Ge", 0.3867, 0.9934, 0.679], ["O", 0.8786, 0.8651, 0.4486], ["O", 0.3595, 0.288, 0.5643], ["O", 0.01, 0.1639, 0.5467], ["Ge", 0.7498, 0.6322, 0.6533], ["O", 0.1778, 0.8511, 0.7876], ["N", 0.6461, 0.1331, 0.451], ["N", 0.375, 0.3833, 0.4593], ["O", 0.8371, 0.0594, 0.8472], ["O", 0.4604, 0.8995, 0.7903], ["Ge", 0.0333, 0.5344, 0.5366], ["N", 0.2557, 0.0159, 0.7139], ["O", 0.3607, 0.1417, 0.6507], ["O", 0.0022, 0.9134, 0.5614], ["N", 0.5677, 0.2963, 0.6197], ["O", 0.0142, 0.4692, 0.6467], ["N", 0.3171, 0.8609, 0.8686], ["Ge", 0.485, 0.162, 0.856], ["Ge", 0.9946, 0.0275, 0.846], ["Ge", 0.8203, 0.4404, 0.9134], ["O", 0.7569, 0.4037, 0.8038], ["O", 0.8414, 0.8933, 0.9912], ["O", 0.9718, 0.5008, 0.4849], ["Ti", 0.6329, 0.3955, 0.8376], ["O", 0.5449, 0.7217, 0.8577], ["O", 0.701, 0.7778, 0.6322], ["Ti", 0.8497, 0.7243, 0.7482], ["O", 0.1492, 0.4277, 0.547], ["O", 0.5442, 0.2492, 0.9578], ["N", 0.8917, 0.6747, 0.6819], ["O", 0.1307, 0.6704, 0.5255], ["Ti", 0.9058, 0.4809, 0.7903], ["O", 0.2383, 0.7921, 0.5757], ["O", 0.5582, 0.7209, 0.748], ["O", 0.077, 0.0948, 0.6299], ["O", 0.6745, 0.008, 0.7797], ["O", 0.1309, 0.6229, 0.4384], ["O", 0.4891, 0.0407, 0.8931], ["N", 0.5396, 0.9591, 0.6972], ["Ti", 0.8153, 0.3165, 0.5241], ["O", 0.9536, 0.3971, 0.7298], ["Ti", 0.1787, 0.7899, 0.8425], ["N", 0.047, 0.1138, 0.8918], ["Ti", 0.5903, 0.5713, 0.7358], ["O", 0.3663, 0.1507, 0.8177], ["Ge", 0.434, 0.1997, 0.603], ["O", 0.0063, 0.8588, 0.7246], ["O", 0.992, 0.3456, 0.8052], ["O", 0.7435, 0.8456, 0.7171], ["Ti", 0.8695, 0.744, 0.8519], ["Ti", 0.0373, 0.1854, 0.4902], ["O", 0.9784, 0.2886, 0.9567], ["N", 0.6416, 0.6435, 0.9765], ["O", 0.1385, 0.6553, 0.8741], ["O", 0.2362, 0.0362, 0.5647], ["Ge", 0.5525, 0.4709, 0.6248], ["Ge", 0.9163, 0.187, 0.9177], ["O", 0.9579, 0.6356, 0.5726], ["Ti", 0.6884, 0.9193, 0.6641], ["O", 0.6953, 0.4962, 0.8831], ["Ge", 0.7048, 0.2023, 0.6121], ["O", 0.0041, 0.7638, 0.95], ["O", 0.4662, 0.0539, 0.5774], ["O", 0.5345, 0.5675, 0.4744], ["O", 0.0475, 0.061, 0.7944], ["Ti", 0.0752, 0.6288, 0.9267], ["O", 0.8756, 0.9673, 0.6587], ["Ti", 0.1229, 0.9633, 0.7499], ["Ti", 0.0671, 0.7677, 0.5773], ["O", 0.2887, 0.419, 0.8065]]}, "structure_after_r2scan": {"lattice_angstrom": [[10.88, 0.0, 0.0], [0.0, 10.88, 0.0], [0.0, 0.0, 31.27]], "sites_fractional": [["Si", 0.9762, 0.9633, 0.4308], ["Si", 0.2678, 0.2819, 0.4389], ["Si", 0.0162, 0.5252, 0.4353], ["Si", 0.236, 0.7212, 0.4288], ["Si", 0.526, 0.0383, 0.4407], ["Si", 0.7584, 0.2177, 0.4345], ["Si", 0.4737, 0.479, 0.4383], ["Si", 0.7658, 0.7639, 0.4438], ["Si", 0.1214, 0.3749, 0.3919], ["Si", 0.3729, 0.1301, 0.3951], ["Si", 0.1265, 0.868, 0.3892], ["Si", 0.3792, 0.6143, 0.3881], ["Si", 0.6309, 0.3722, 0.397], ["Si", 0.879, 0.1095, 0.3858], ["Si", 0.6208, 0.8738, 0.3974], ["Si", 0.8662, 0.6267, 0.3936], ["Si", 0.0009, 0.2481, 0.3478], ["Si", 0.2517, 0.0029, 0.3495], ["Si", 0.9955, 0.7459, 0.348], ["Si", 0.2461, 0.4961, 0.347], ["Si", 0.502, 0.2518, 0.3509], ["Si", 0.7416, 0.9906, 0.3481], ["Si", 0.5024, 0.7507, 0.3494], ["Si", 0.7461, 0.4979, 0.3498], ["Si", 0.125, 0.125, 0.3044], ["Si", 0.375, 0.375, 0.3044], ["Si", 0.125, 0.625, 0.3044], ["Si", 0.375, 0.875, 0.3044], ["Si", 0.625, 0.125, 0.3044], ["Si", 0.875, 0.375, 0.3044], ["Si", 0.625, 0.625, 0.3044], ["Si", 0.875, 0.875, 0.3044], ["Si", 0.0, 0.0, 0.2609], ["Si", 0.25, 0.25, 0.2609], ["Si", 0.0, 0.5, 0.2609], ["Si", 0.25, 0.75, 0.2609], ["Si", 0.5, 0.0, 0.2609], ["Si", 0.75, 0.25, 0.2609], ["Si", 0.5, 0.5, 0.2609], ["Si", 0.75, 0.75, 0.2609], ["Si", 0.125, 0.375, 0.2174], ["Si", 0.375, 0.125, 0.2174], ["Si", 0.125, 0.875, 0.2174], ["Si", 0.375, 0.625, 0.2174], ["Si", 0.625, 0.375, 0.2174], ["Si", 0.875, 0.125, 0.2174], ["Si", 0.625, 0.875, 0.2174], ["Si", 0.875, 0.625, 0.2174], ["Si", 0.0, 0.25, 0.174], ["Si", 0.25, 0.0, 0.174], ["Si", 0.0, 0.75, 0.174], ["Si", 0.25, 0.5, 0.174], ["Si", 0.5, 0.25, 0.174], ["Si", 0.75, 0.0, 0.174], ["Si", 0.5, 0.75, 0.174], ["Si", 0.75, 0.5, 0.174], ["Si", 0.125, 0.125, 0.1305], ["Si", 0.375, 0.375, 0.1305], ["Si", 0.125, 0.625, 0.1305], ["Si", 0.375, 0.875, 0.1305], ["Si", 0.625, 0.125, 0.1305], ["Si", 0.875, 0.375, 0.1305], ["Si", 0.625, 0.625, 0.1305], ["Si", 0.875, 0.875, 0.1305], ["Si", 0.0054, 0.9975, 0.0878], ["Si", 0.2506, 0.2526, 0.0866], ["Si", 0.9953, 0.5059, 0.0859], ["Si", 0.2523, 0.7465, 0.084], ["Si", 0.4899, 0.0033, 0.0898], ["Si", 0.7573, 0.2507, 0.0875], ["Si", 0.4995, 0.4974, 0.0866], ["Si", 0.7414, 0.764, 0.0843], ["Si", 0.1301, 0.3851, 0.0444], ["Si", 0.3751, 0.1234, 0.0434], ["Si", 0.1219, 0.8729, 0.0409], ["Si", 0.3886, 0.629, 0.0391], ["Si", 0.6252, 0.3667, 0.0451], ["Si", 0.8978, 0.1368, 0.0457], ["Si", 0.6057, 0.9031, 0.0393], ["Si", 0.8659, 0.6305, 0.0417], ["Si", 0.0421, 0.2342, 0.0018], ["Si", 0.235, 0.016, 0.0001], ["Si", 0.9555, 0.7893, 0.0002], ["Si", 0.2648, 0.4904, 0.0], ["Si", 0.5559, 0.1829, 0.0073], ["Si", 0.7945, 0.0317, 0.9928], ["Si", 0.5312, 0.7458, 0.9939], ["Si", 0.7172, 0.5222, 0.0015], ["O", 0.0123, 0.8534, 0.856], ["N", 0.1825, 0.26, 0.4841], ["O", 0.9098, 0.3945, 0.5602], ["O", 0.7182, 0.206, 0.5558], ["Ge", 0.9497, 0.8261, 0.6713], ["O", 0.0454, 0.0327, 0.4699], ["Ti", 0.2796, 0.3793, 0.5229], ["O", 0.7611, 0.4232, 0.965], ["O", 0.8348, 0.2889, 0.8885], ["O", 0.186, 0.5717, 0.9656], ["O", 0.4551, 0.3078, 0.8771], ["O", 0.6611, 0.0537, 0.6291], ["Ge", 0.7416, 0.1191, 0.8071], ["Ge", 0.5583, 0.949, 0.5313], ["N", 0.0127, 0.1505, 0.7084], ["Ti", 0.5989, 0.6611, 0.9137], ["O", 0.0671, 0.7984, 0.6364], ["Ge", 0.8902, 0.3978, 0.617], ["O", 0.3289, 0.3795, 0.972], ["N", 0.8375, 0.2452, 0.6364], ["O", 0.8066, 0.085, 0.9444], ["N", 0.6422, 0.0404, 0.0086], ["O", 0.289, 0.97, 0.9517], ["O", 0.383, 0.4746, 0.6413], ["Ti", 0.4553, 0.3652, 0.9335], ["O", 0.3444, 0.2829, 0.7251], ["O", 0.2977, 0.7688, 0.4728], ["Ge", 0.1952, 0.145, 0.9209], ["N", 0.6039, 0.5511, 0.6731], ["O", 0.3355, 0.5471, 0.5287], ["Ge", 0.4261, 0.7857, 0.8317], ["Ti", 0.2963, 0.4343, 0.6878], ["O", 0.7569, 0.7283, 0.8949], ["O", 0.3527, 0.8838, 0.6383], ["O", 0.5624, 0.5528, 0.5751], ["Ge", 0.4006, 0.9065, 0.9161], ["N", 0.6225, 0.2091, 0.8323], ["N", 0.4945, 0.793, 0.9421], ["O", 0.723, 0.7072, 0.49], ["O", 0.3263, 0.6632, 0.8123], ["O", 0.4014, 0.5206, 0.7331], ["O", 0.4937, 0.5188, 0.9236], ["O", 0.1927, 0.3202, 0.6649], ["O", 0.1444, 0.2356, 0.7577], ["O", 0.5308, 0.4885, 0.7988], ["Ge", 0.0746, 0.0447, 0.5763], ["Ti", 0.626, 0.5843, 0.5193], ["O", 0.1713, 0.5405, 0.7036], ["O", 0.7487, 0.5806, 0.7521], ["Ti", 0.5804, 0.8924, 0.7511], ["N", 0.1404, 0.1277, 0.9797], ["O", 0.9003, 0.5884, 0.8363], ["O", 0.6982, 0.4425, 0.508], ["O", 0.9759, 0.62, 0.7557], ["Ge", 0.9726, 0.2531, 0.7545], ["O", 0.4309, 0.8314, 0.5482], ["Ge", 0.9324, 0.1218, 0.6598], ["O", 0.9513, 0.5154, 0.918], ["O", 0.7644, 0.4999, 0.6171], ["O", 0.8308, 0.1833, 0.7669], ["N", 0.8683, 0.2518, 0.4736], ["Ti", 0.1916, 0.1826, 0.6971], ["Ti", 0.0077, 0.5328, 0.7], ["O", 0.4646, 0.9878, 0.4845], ["O", 0.8043, 0.7937, 0.8002], ["Ti", 0.2953, 0.7032, 0.5266], ["Ti", 0.2945, 0.259, 0.7802], ["Ge", 0.3368, 0.9208, 0.5842], ["Ge", 0.3752, 0.5266, 0.789], ["Ge", 0.3749, 0.99, 0.6794], ["O", 0.8745, 0.8677, 0.4507], ["O", 0.3459, 0.2868, 0.5656], ["O", 0.0066, 0.164, 0.5481], ["Ge", 0.7385, 0.631, 0.6512], ["O", 0.1715, 0.8263, 0.7859], ["N", 0.6425, 0.131, 0.4497], ["N", 0.3705, 0.382, 0.4606], ["O", 0.8339, 0.0454, 0.8466], ["O", 0.4574, 0.8913, 0.7929], ["Ge", 0.0245, 0.5344, 0.5353], ["N", 0.2454, 0.0131, 0.7155], ["O", 0.347, 0.1372, 0.6509], ["O", 0.993, 0.9111, 0.5627], ["N", 0.5536, 0.2948, 0.6204], ["O", 0.0052, 0.4649, 0.6455], ["N", 0.3104, 0.8499, 0.8696], ["Ge", 0.4793, 0.1556, 0.8556], ["Ge", 0.9925, 0.0179, 0.8469], ["Ge", 0.817, 0.4322, 0.9132], ["O", 0.7512, 0.3992, 0.8038], ["O", 0.8428, 0.8886, 0.9931], ["O", 0.9636, 0.5006, 0.4839], ["Ti", 0.6276, 0.3893, 0.8373], ["O", 0.5391, 0.7109, 0.8596], ["O", 0.6896, 0.7773, 0.6312], ["Ti", 0.838, 0.7246, 0.7475], ["O", 0.1376, 0.4275, 0.5481], ["O", 0.5457, 0.2399, 0.9588], ["N", 0.8785, 0.6737, 0.6809], ["O", 0.1212, 0.6703, 0.5257], ["Ti", 0.8957, 0.4843, 0.7893], ["O", 0.2296, 0.7891, 0.5763], ["O", 0.5474, 0.7155, 0.7481], ["O", 0.0675, 0.088, 0.6304], ["O", 0.6662, 0.007, 0.7784], ["O", 0.1303, 0.6202, 0.4405], ["O", 0.4826, 0.0324, 0.8921], ["N", 0.5278, 0.9566, 0.6982], ["Ti", 0.7979, 0.3176, 0.5234], ["O", 0.9332, 0.4001, 0.7272], ["Ti", 0.1735, 0.7768, 0.843], ["N", 0.0419, 0.1023, 0.8935], ["Ti", 0.5809, 0.5674, 0.7345], ["O", 0.3621, 0.146, 0.8165], ["Ge", 0.421, 0.1963, 0.6031], ["O", 0.992, 0.8572, 0.7248], ["O", 0.988, 0.3533, 0.802], ["O", 0.7302, 0.8432, 0.7163], ["Ti", 0.8601, 0.7413, 0.8518], ["Ti", 0.0302, 0.1855, 0.4914], ["O", 0.9765, 0.2831, 0.9573], ["N", 0.6403, 0.6413, 0.9776], ["O", 0.1349, 0.6451, 0.8744], ["O", 0.23, 0.0334, 0.5659], ["Ge", 0.5394, 0.4692, 0.6241], ["Ge", 0.9136, 0.1792, 0.9192], ["O", 0.949, 0.6321, 0.5727], ["Ti", 0.6743, 0.9178, 0.6633], ["O", 0.6921, 0.4874, 0.8829], ["Ge", 0.691, 0.2023, 0.6115], ["O", 0.0058, 0.7555, 0.9519], ["O", 0.4578, 0.0506, 0.5783], ["O", 0.522, 0.5752, 0.4752], ["O", 0.0561, 0.0431, 0.7965], ["Ti", 0.0729, 0.6197, 0.9278], ["O", 0.8624, 0.9657, 0.6589], ["Ti", 0.119, 0.9459, 0.752], ["Ti", 0.0583, 0.7645, 0.5776], ["O", 0.2819, 0.4079, 0.8055]]}, "definitions": "The barrier for holes is the channel's valence edge less the insulator's, and that for electrons is the insulator's conduction edge less the channel's. By our own rule, the glass's valence edge passes over one filled level for every 20 anions, which in oxides usually puts it 0.2 to 0.7 eV under the highest, and with nitrogen can put it further. Its conduction edge passes over up to as many empty levels that are spread over fewer than ten atoms.", "notes_on_the_results": {"why_null": "Most of this design's stacks have no gap, so charge can cross their interfaces and pin the line-up. The mean barriers are left null, as are those of each stack with no gap."}, "run_times": ["r²SCAN and HSE06 on the channel's crystal in our DFT code (8 atoms): 26 s on 16 vCPUs (Intel Xeon).", "melt, quench and vibrations of the glass with PET-MAD, 6 runs (113 atoms): 2,530 to 3,246 s each on 4 vCPUs (AMD EPYC).", "r²SCAN relaxation of the glass in our DFT code, 6 runs (113 atoms): 341 to 822 s each on 16 vCPUs (AMD EPYC, Intel Xeon).", "levels of the glass in our DFT code, once with HSE06 and twice with dielectric-dependent PBE0, 6 runs (113 atoms): 403 to 1,390 s each on 16 vCPUs (AMD EPYC, Intel Xeon).", "melt and quench of the insulator on the channel with PET-MAD, 10 runs (227 atoms): 1,005 to 5,344 s each on 16 vCPUs (AMD EPYC).", "r²SCAN relaxation of the stack in our DFT code, 10 runs (227 atoms): 140 to 290 s each on 16 vCPUs (AMD EPYC, Intel Xeon)."]}